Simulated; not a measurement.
{"formula": "CmPtP", "space_group": "P-6m2", "property": "band gap", "method": {"name": "HSE06, without phonons or spin–orbit coupling", "program": "dft", "known_error": "In our tests HSE06 closed several narrow gaps, of up to 0.3 eV, and an optical one of 0.75 eV. A zero can also be false where the real crystal has a lower symmetry."}, "notes": ["The run keeps the crystal's symmetry, so it could miss a gap that needs orbitals or charges to order.", "The remaining notes are on the crystal's structure and ground state.", "Nearly all the compounds of Cm from which the hull is built are copies of like elements' compounds, so a missing competing phase is likelier than usual.", "r²SCAN can choose the wrong magnetic order in a metal."], "values": {"band_gap_eV": 0.0}, "structure": {"cell": {"a": 4.15, "c": 3.988}, "sites": [["Cm", "1a", 0, 0, 0], ["Pt", "1d", "1/3", "2/3", 0.5], ["P", "1f", "2/3", "1/3", 0.5]], "relaxed_in": "r²SCAN", "starting_structure": "a guess, made by putting other elements into another crystal's structure, with its cell estimated from like compounds, by learned potentials and a fit to DFT's volumes"}, "ground_state": {"method": "r²SCAN", "program": "dft", "energy_above_hull_meV_per_atom": 0, "band_gap_eV": 0.0, "band_gap_with_spin_orbit_eV": 0.0, "magnetic_order": "ferromagnetic"}, "notes_on_the_results": {"notes": ["Neither spin has a gap at the Fermi level in HSE06."]}, "run_times": {"this_property": ["HSE06 single point with band energies, 2 runs (3 atoms, 7×7×7 k-mesh, bands at 6 k-points, spin-polarised): 47 s to 2.7 min each on 16 vCPUs.", "PBEsol+U single point, 3 runs (3 atoms, 4×4×4 k-mesh, spin-polarised): 4 to 5 s each on 4 vCPUs (Intel Xeon), summing to 13 s.", "PBEsol+U search for the lowest filling of the orbitals (3 atoms, 4×4×4 k-mesh, spin-polarised, light settings): 4 s on 4 vCPUs (Intel Xeon).", "Together these used 57 vCPU-minutes."]}}